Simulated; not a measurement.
{"fragment": "Al(CH3)3", "formula": "AlC3H9", "covered_by": "CO*, 6 in the cell, or 6.6 a nm²", "face": "CoAl(110)", "about": "Part of a network of reactions for the thermal atomic layer deposition of CoAl on itself. The slab was cut from the crystal at rev-vdW-DF2's lattice (a = 2.839 Å), and is 6.2 Å thick, with its lowest 50% of atoms held and Al and Co outermost. It's the face that NiAl and RhAl have lowest in rev-vdW-DF2, and its surface energy is 5% above that of CoAl's own lowest, (210), at the middle of the film's range of chemical potentials. In rev-vdW-DF2's tests of this slab with Cl, CO and an adatom, a finer k-mesh than the energies' moved an energy of adsorption by up to 0.02 eV (0.8%), a wider cell (where the site was the same) by 0.006 eV (0.3%), and more held layers by 0.04 eV (1.9%), where the percentages are of those energies' mean size. The clean slab has no moment in rev-vdW-DF2, but r²SCAN+rVV10 has a magnetic state that is 41 meV an atom lower, which isn't used.", "method": "Plane-wave PAW DFT in our DFT code. rev-vdW-DF2 made the structures and vibrations, from starts that learned potentials proposed, and r²SCAN+rVV10, optB88-vdW and RPBE are single points on those structures. optB88-vdW is close kin to rev-vdW-DF2, so their agreement shows little. RPBE has no dispersion, so it binds large fragments too weakly, to the slab and to each other. A star marks what is adsorbed. Energies are electronic, with no zero-point energy unless they say so. PET-MAD ran with D3 dispersion. The slab is Al32Co32, with its lowest 32 atoms held, in a cell of 0.91 nm² by 25 Å, with a dipole correction. Its k-mesh is 2×2 shifted for structures and 3×3 shifted for energies, which are extrapolated from a Gaussian smearing of 0.2 eV. Each energy had a search for lower electronic states. rev-vdW-DF2's also tested for a magnet, and the other methods have spin only where it found one. In a bond or a structure the slab's atoms are marked (s) and the layer's (l), and z is from the slab's highest atom under the layer alone. Atoms count as bonded within 1.22 times the sum of their covalent radii plus 0.1 Å, and hollows of different stacking aren't told apart. Wavenumbers are with the slab held still, so by the reduced mass the stretch of a bond to one of its atoms is too low, by up to about half where that atom is much the lighter. The layer is held still too, so the stretch of a heavy atom's bond to one of its light atoms can be several times too low. The layer's copies are spectators, and whatever the equation names is added to them. Every structure has that same count, which stay whole on the slab but are arranged anew, and its energy is taken against the layer alone, as its own search arranged it, which needn't be the lowest way. What is added can squeeze the spectators into the rest of a small cell, which can cost more than on a wide face at this coverage. Only a metal atom that is added, bare or in a complex, may bond to spectators, and not if one of its ligands is their like. Any other bond to one counts as another species, and so as another step. Whether such a layer would form, or last at a process's temperature, isn't tested here.", "the_layer_alone_in_rev-vdW-DF2": {"copies_by_their_bonds": {"C to 1 Co": 6}}, "known_errors": ["Against 9 binding energies of H, O and small molecules on Ru, Rh and Ir, derived from measurements, the mean absolute error was 0.33 eV (29% of the mean size) in rev-vdW-DF2, 0.49 (43%) in r²SCAN+rVV10, 0.33 (29%) in optB88-vdW and 0.29 (25%) in RPBE. In rev-vdW-DF2, all of them were too strong. RPBE's error is mostly that of NH₃ and two alkanes, which it binds too weakly or not at all. In rev-vdW-DF2, 7 differences between them of over 0.2 eV (0.61 on average) were 25% off, and 100% had the right sign. So rev-vdW-DF2 missed our pass mark (0.2 eV and 25%, with differences under 50% off and 85% right in sign). Trends between faces are barely tested. No measured case had a halogen, a precursor or a large ligand, or was on Mo or a compound.", "In all 26 whole reactions that were checked against tabulated enthalpies (of metal halides, carbonyls and RuO₄), all four methods put the way from the gaseous precursor to the film too far uphill, by a mean 1.6 to 1.9 eV a molecule (47% to 57% of the mean size). Their spread doesn't show this error, and how it's shared among the steps is unknown.", "That check is of clean faces. Among spectators only two values were checked, water's binding among O on Ru and CO's barrier to burning among O on Rh (with 0.44 of a layer, against the measured 0.5), and the mean absolute error was 0.18 eV (20% of the mean size) in rev-vdW-DF2, 0.33 (37%) in r²SCAN+rVV10, 0.18 (21%) in optB88-vdW and 0.27 (30%) in RPBE. These are too few for a pass.", "A lower arrangement may exist. A fragment that is no step's reactant has seldom had such a start.", "Of 161 random states and tops on covered faces, a search twice as long from another seed found one lower by over 0.1 eV for 29 (18%), by 1.12 eV at most, and only a higher one for 25. It found one for 1 of the 2 that had none.", "In 14 random cases with no spin in the narrower cells, VASP's r²SCAN+rVV10 gave the saddles' heights over their two ends within 0.008 eV of this program's on average (1.0% of their mean size), and 0.04 eV at worst."], "search": "The learned potential PET-MAD relaxed 56 starts, and then 32 changes to the lowest. The starts brought the free molecule down onto the layer or into a hole in it, or took its poses from the clean face, so a lower form may lie behind a barrier. Another learned potential relaxed the lowest again. DFT relaxed 5 of the proposed structures.", "reaction": "Al(CH3)3(g) → Al(CH3)3*", "its_energy_eV": {"covered": {"rev-vdW-DF2": -0.64, "r²SCAN+rVV10": -0.83, "optB88-vdW": -0.75, "RPBE": 0.56, "range": "1.39 eV, 200% of their mean size (0.19 eV without RPBE)", "signs": "differ, but only by RPBE's"}, "clean": {"rev-vdW-DF2": -1.33, "r²SCAN+rVV10": -1.7, "optB88-vdW": -1.21, "RPBE": -0.18}}, "rise_from_the_clean_face_eV": {"rev-vdW-DF2": 0.69, "r²SCAN+rVV10": 0.87, "optB88-vdW": 0.46, "RPBE": 0.74, "range": "0.41 eV, 59% of their mean size (0.41 eV without RPBE)", "signs": "agree"}, "entrance": "PET-MAD pressed the molecule through the layer onto the slab and lifted it off in several ways, and DFT relaxed only the highest point of the lowest one or two, with the height of its centre held and springs that keep its bonds from stretching far, which can raise it. A point whose layer then moved by over 0.8 Å is passed over, so the easiest way in may be lower. It lay 5.0 Å from the slab, and at -0.09 eV against the free molecule in rev-vdW-DF2. So no clear barrier over the gas was seen, but the potential may hide one further in.", "in_rev-vdW-DF2": {"bonded": "no bond to the slab; Al to a spectator's O", "bonded_on_the_clean_face": "Al to 1 Al and 2 Co; C to 1 Co (×2)", "bonds_to_the_slab_Å": "none, and the nearest contact is 1.93 Å", "own_bonds_Å": {"Al1–C2": 1.96, "Al1–C6": 1.96, "Al1–C10": 2.03}, "bader_charge_e": 0.19, "bader_charges_e": {"Al1": 2.3, "C2": -0.72, "C6": -0.72, "C10": -0.59}, "work_function_eV": {"the_layer_alone": 5.87, "with_it": 5.44}, "wavenumbers_cm-1": "44 56 84 88 101 119 144 167 184 230 254 414 498 577 585 599 653 683 702 738 850 928 1184 1190 1284 1378 1393 1396 1402 1406 2575 2914 2933 2962 2979 3002 3006 3008 3056", "to_the_nearest_spectators_Å": ["Al1–O(l) 2.12", "H13–C(l) 2.72", "H5–O(l) 3.03"], "structure_Å": "Al1 0.00 0.00 4.12; C2 1.09 -1.62 4.23; H3 0.54 -2.43 4.73; H4 2.03 -1.47 4.79; H5 1.37 -2.01 3.24; C6 -0.40 1.26 5.56; H7 -1.13 0.83 6.27; H8 -0.83 2.20 5.18; H9 0.50 1.51 6.14; C10 -1.34 -0.03 2.59; H11 -2.31 -0.52 2.75; H12 -0.70 -0.60 1.85; H13 -1.49 1.03 2.33; O(l) 1.20 1.18 2.83; C(l) -4.04 1.76 1.71; O(l) 1.33 -5.01 2.87"}, "notes": ["Al(CH3)3* is bound differently on the clean face (Al to 1 Al and 2 Co; C to 1 Co (×2)), so the two faces' values are of unlike states."], "doubts": ["Some of these results are doubtful; see the notes after them."], "notes_on_the_results": {"doubts": ["In rev-vdW-DF2 1 of 5 starts of Al(CH3)3* didn't stay as they were. The lowest of those became Al(CH3)2* + CH3*, 0.17 eV below the given state, which may be short-lived.", "In rev-vdW-DF2 1 of 4 starts of Al(CH3)3* on the clean face didn't stay as they were. The lowest of those became Al(CH3)2* + CH3*, 0.58 eV below the given state, which may be short-lived.", "On PET-MAD 50 of 112 starts of Al(CH3)3* on the clean face broke up, so it may split as it lands. Its state is only the lowest that stayed whole."]}, "run_times": ["a search for a fragment's layers with the learned potential PET-MAD (92 atoms): 2,304 s on 16 vCPUs (AMD EPYC).", "anneals by molecular dynamics, and relaxations with a learned potential, and not DFT (76 atoms): 90 s on one shared H100.", "relaxations with a learned potential, and not DFT, 2 runs (76 to 89 atoms): 2 to 4 s each on one shared H100.", "rev-vdW-DF2 relaxation of a slab in our DFT code, 9 runs (76 to 89 atoms): 61 to 210 s each on 16 vCPUs (AMD EPYC, Intel Xeon).", "rev-vdW-DF2 single point on a slab in our DFT code, with a search for lower electronic states, 7 runs (76 to 89 atoms): 19 to 1,156 s each on 16 vCPUs (AMD EPYC, Intel Xeon).", "a search for a fragment's poses with the learned potential PET-MAD (77 atoms): 1,484 s on 16 vCPUs (AMD EPYC).", "a search for a fragment's poses among spectators with the learned potential PET-MAD (89 atoms): 1,286 s on 16 vCPUs (Intel Xeon).", "r²SCAN+rVV10 single point on a slab in our DFT code, with a search for lower electronic states, 4 runs (76 to 89 atoms): 126 to 152 s each on 16 vCPUs (AMD EPYC, Intel Xeon).", "optB88-vdW single point on a slab in our DFT code, with a search for lower electronic states, 4 runs (76 to 89 atoms): 34 to 195 s each on 16 vCPUs (AMD EPYC, Intel Xeon).", "RPBE single point on a slab in our DFT code, with a search for lower electronic states, 4 runs (76 to 89 atoms): 26 to 45 s each on 16 vCPUs (AMD EPYC, Intel Xeon).", "rev-vdW-DF2 force constants of an adsorbate by finite differences in our DFT code, 3 runs (89 atoms): 260 to 447 s each on 16 vCPUs (AMD EPYC, Intel Xeon).", "rev-vdW-DF2 relaxation with a molecule's height held in our DFT code, with the learned potential PET-MAD choosing the steps, 2 runs (89 atoms): 69 to 75 s each on 16 vCPUs (AMD EPYC)."]}